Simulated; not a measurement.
{"property": "migration barrier of a dopant or an impurity", "host": "GaP", "host_structure": "zinc-blende", "guest": "Ge", "defect": "interstitial Ge", "charge": 2, "unpaired_electrons": 0, "choice_of_charge": "A rough first look in r²SCAN tried the charges +4, +2 and 0. This one was taken as the lowest of those over part of the gap. It needn't be the stable one at a given Fermi level.", "definition": "The highest point of the lowest path that was found on which the guest can travel without end in at least one direction, counted from the defect's lowest form (a form is a relaxed local minimum), at a fixed charge and spin. As for diffusion in equilibrium, the path needn't pass through that form, though a guest that starts there has to get out of it first. The guest may take a host atom's site while that atom stays beside it (within 3.3 Å for the lowest form, unless the path has a lower one, and about 4.7 Å on the way, or 0.3 Å more in the larger cell). It leaves out the energy to form the defect, and any trapping at others.", "method": "Plane-wave PAW DFT in our DFT code, on the host's r²SCAN lattice, with the supercell fixed and all atoms free. Forms were relaxed from many starts and joined by climbing-image elastic bands, in r²SCAN at 420 eV, in 64 sites with 2×2×2 k-points. The search then went on from its low forms and hops in 216 sites with one mean-value k-point. In all it took 115 relaxations and 84 bands in r²SCAN. r²SCAN's barrier is from single points on the deciding structures, at 520 eV with 2×2×2 k-points. HSE06's adds to each of those the change from r²SCAN to HSE06 in the 64-site cell, where both relaxed the forms and the bands. HSE06 had no search of its own. The barrier has no spin polarisation. Single points at 420 eV, with the searches' k-points, then tested the lowest form and the highest saddle against r²SCAN's triplet and, if that lay under 2.5 eV above, against a start with opposite spins. Warnings about magnetism can come from those. A charged cell has a uniform background, and no correction, which would nearly cancel in a barrier. There is no zero-point, thermal, spin–orbit or added dispersion term.", "known_errors": "Against measured barriers of interstitials, r²SCAN missed 13 in covalent semiconductors, mostly silicon, by 0.11 eV on average (at worst 0.75 too low); 5 of H, Li and He in TiO₂, SnO₂ and In₂O₃ by 0.42 eV on average (at worst 1.15 too low); and 10 loosely measured ones, most in nitrides, by 0.43 eV on average (at worst 1.15 too low). HSE06 did about as well. None was of a halogen or in HfO₂, ZrO₂ or Al₂O₃, and a measured barrier can include trapping or be along a harder direction. The search can miss a lower form or path. A second one, with other random starts and twice the effort, moved 3 of 97 barriers by over 0.1 eV. VASP, on the same structures, came within 0.02 eV of 18 r²SCAN barriers of closed-shell defects in hosts with a gap, on average, and 0.11 at worst.", "migration_barrier_eV": {"r2SCAN": 1.28, "HSE06": 1.32}, "r2SCAN_barrier_is_for_travel": "in all three dimensions", "directions": {"about": "These are r²SCAN's as relaxed, and those by extent count from form A. Directions and planes are in the conventional cell, and stand for their equivalents, which together may span more dimensions than one path does. All but the lowest had a lighter search, and so are upper bounds.", "r2SCAN_barriers_by_extent_of_travel_eV": {"in all three dimensions": 1.28}}, "path": {"about": "Structures and energies here are r²SCAN's as relaxed, before the final single points, and energies count from form A. A letter stands for all of a form's copies by symmetry, and a hop may be taken either way. Up to five of the lowest forms are listed, with those on the path. Other atoms than those named may lie well off their sites.", "forms": {"A": {"r2SCAN_energy_eV": 0.0, "is": "Ge between the sites. Nearest to the guest are 4 P at 2.43 to 2.44 Å and 6 Ga at 2.89 Å."}, "B": {"r2SCAN_energy_eV": 0.06, "is": "Ge between the sites. Nearest to the guest are 4 Ga at 2.60 to 2.61 Å and 6 P at 2.74 to 2.76 Å."}, "C": {"r2SCAN_energy_eV": 0.43, "is": "Ge on a site of Ga, with a displaced Ga atom 2.9 Å from it. Nearest to the guest are 4 P at 2.34 to 2.44 Å."}, "D": {"r2SCAN_energy_eV": 0.51, "is": "Ge on a site of Ga, with a displaced Ga atom 2.6 Å from it. Nearest to the guest are 4 P at 2.35 to 2.42 Å and 1 Ga at 2.64 Å."}, "E": {"r2SCAN_energy_eV": 0.94, "is": "Ge 0.7 Å from a site of Ga, with a displaced Ga atom 2.3 Å from it. Nearest to the guest are 1 Ga at 2.27 Å and 3 P at 2.32 Å."}, "F": {"r2SCAN_energy_eV": 1.12, "is": "Ge 0.5 Å from a site of P, with a displaced P atom 2.1 Å from it. Nearest to the guest are 1 P at 2.12 Å and 1 Ga at 2.43 Å."}}, "hops": [{"hop": 1, "between": ["B", "F"], "largest_moves": "Ge by 2.5 Å and P by 1.6 Å", "r2SCAN_energies_along_it_eV": [0.06, 0.19, 0.39, 0.78, 1.13, 1.28, 1.19, 1.12], "is_the_highest": true}], "a_sequence_of_hops_that_repeats": [1, 1], "at_the_highest_saddle": "Nearest to the guest are 1 P at 2.13 Å, 1 Ga at 2.42 Å and 1 Ga at 2.62 Å.", "r2SCAN_top_of_the_lowest_path_found_that_passes_through_A_as_relaxed_eV": 1.31, "in_HSE06": "Its value is from another path than this one, which comes close in r²SCAN."}, "r2SCAN_as_relaxed_by_sites_in_the_supercell_eV": {"64": 1.36, "216": 1.28, "64, for the larger cell's form and saddle": 1.36}, "structures": {"about": "The cells are the host's r²SCAN ones. The atoms are those within 4.5 Å of the guest, in Å from it, as r²SCAN relaxed them. The saddle needn't lie beside the lowest form.", "space_group": "F-43m (216)", "conventional_cell_ang": [[5.451, 0.0, 0.0], [0.0, 5.451, 0.0], [0.0, 0.0, 5.451]], "supercell_ang": [[0.0, -16.353, 0.0], [-16.353, 0.0, 0.0], [0.0, 0.0, -16.353]], "lowest_form": ["Ge 0.00 0.00 0.00", "P 1.40 -1.40 -1.41", "P 1.40 1.41 1.40", "P -1.41 -1.40 1.40", "P -1.41 1.41 -1.41", "Ga 2.89 0.00 0.00", "Ga 0.00 -2.89 0.00", "Ga 0.00 0.00 2.89", "Ga 0.00 0.00 -2.89", "Ga -2.89 0.00 0.00", "Ga 0.00 2.89 0.00"], "highest_saddle": ["Ge 0.00 0.00 0.00", "P 0.86 1.80 -0.74", "Ga -1.59 -0.77 1.66", "Ga 1.89 -0.38 -1.77", "P -2.68 -1.80 -0.11", "P 0.19 -1.64 -2.83", "P 0.21 -1.78 2.74", "Ga -1.25 2.62 -1.66", "P 2.94 -1.65 -0.09", "Ga 1.77 2.62 1.36", "Ga -1.17 -3.06 -1.45", "Ga 1.56 -3.06 1.26", "P -2.55 1.08 2.65", "P -2.53 1.06 -2.84", "P 2.95 1.06 2.63", "Ga -3.92 -0.29 -1.46", "Ga 1.56 -0.28 4.01", "Ga -1.15 -0.27 -4.23", "P 0.21 -4.40 -0.11", "P 3.09 1.15 -2.99"]}, "warnings_in_any_run_including_those_set_aside": {"cutoff_below_recommended": "The cutoff of 420 eV is below the recommended 500 eV.", "neb_end_point": "The first end point is at least 0.733 eV higher than another geometry on the same side of the energy maximum, so the barrier from this end point is underestimated.", "lost_moment": "An atom or the cell lost its initial magnetic moment."}, "run_times": ["a first look at one charge, with several r²SCAN relaxations side by side, in our DFT code (65 atoms): 408 s on 16 vCPUs (AMD EPYC).", "a stretch of the search, which is many r²SCAN relaxations and elastic bands, in our DFT code, 6 runs (65 to 217 atoms): 2,001 to 6,861 s each on 16 vCPUs (AMD EPYC).", "r²SCAN single point, in our DFT code, 2 runs (65 atoms): 43 to 47 s each on 16 vCPUs (AMD EPYC).", "r²SCAN single point, at the higher cutoff and on the finer mesh, in our DFT code, 5 runs (217 atoms): 283 to 355 s each on 16 vCPUs (AMD EPYC).", "relaxations in r²SCAN and then in HSE06, in our DFT code, 2 runs (65 atoms): 167 s each on 16 vCPUs (AMD EPYC).", "elastic bands in r²SCAN and then in HSE06, with their ends' relaxations, in our DFT code, 3 runs (65 atoms): 820 to 1,178 s each on 16 vCPUs (AMD EPYC).", "HSE06 single point, in our DFT code (65 atoms): 135 s on 16 vCPUs (AMD EPYC).", "r²SCAN single points that test a closed shell against spin-polarised states, in our DFT code (217 atoms): 765 s on 16 vCPUs (AMD EPYC).", "r²SCAN and HSE06 single points that test a closed shell against spin-polarised states, in our DFT code, 2 runs (65 atoms): 1,128 to 1,253 s each on 16 vCPUs (AMD EPYC)."]}